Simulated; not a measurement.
{"formula": "VO", "space_group": "Pmmn", "property": "a calculation that gave no result", "of": "the paramagnet's gap, local moment and mass enhancement, from its frontier d bands alone", "method": {"name": "DMFT on the frontier bands, starting from the crystal as relaxed in r²SCAN+U (U = 1 eV on V)", "program": "Quantum ESPRESSO 7.5", "settings": {"bands": "r2scan", "kelvin": 600}, "in_general": "Dynamical mean-field theory, by quantum Monte Carlo without magnetic order, on only the r²SCAN d bands at the Fermi level, which must stand apart. U and J come from the constrained RPA, raised by 15% (PBEsol's by 30%) where only some d orbitals count. Only density–density terms are kept. Correlations between atoms, spin–orbit coupling and other bands, which may narrow a gap, are left out. Quantum ESPRESSO gives the bands, our DFT code U and J, w2dynamics the impurity's solution, and TRIQS the lattice sums. Our own scripts choose the bands, run the loop, fit the self-energy, and derive gaps, masses and γ.", "caveats": ["Real VO has many of both its V and its O sites empty. This is the ideal structure, with none empty."]}, "notes": ["Its times may leave out other runs that it had begun."], "structure": {"origin_choice": 2, "cell": {"a": 3.149, "b": 4.299, "c": 2.958}, "sites": [["V", "2a", 0.25, 0.25, 0.2146], ["O", "2b", 0.25, 0.75, 0.2819]], "relaxed_in": "r²SCAN+U (U = 1 eV on V)", "starting_structure": "a calculated one from the Materials Project"}, "notes_on_the_results": {"notes": ["In r²SCAN without spin, other bands cross V's d bands or pass the Fermi level beside them, so neither some of its d orbitals nor all five can be treated alone. Its states at the Fermi level are mostly of three d orbitals. Bands from above, largely V's other d states, cross or mix with their bands in 19% of the zone, about 0.4 eV above the Fermi level. Bands from above, with little of V's d character, cross or mix with all five orbitals' bands in 1% of the zone."]}, "run_times": {"this_calculation": ["Quantum ESPRESSO, r²SCAN ground state and orbital-projected bands (4 atoms): 51 s on 16 vCPUs (AMD EPYC)."]}}